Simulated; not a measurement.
{"formula": "LaRhGa2", "space_group": "Cmcm", "property": "electric field gradients and quadrupole couplings", "method": {"name": "r²SCAN", "program": "dft", "known_error": "In our tests on 74 crystals, 83 quadrupole couplings of various elements lay typically 10% from the measured ones, and within 25% four times in five, though small ones can be far off."}, "notes": ["The gradients are for atoms at rest. Vzz is the tensor's principal value of largest size. A coupling is the size of eQVzz/h, for the isotope's tabulated quadrupole moment Q (Stone, IAEA, INDC(NDS)-0833, 2021)."], "caution": "Some of these results are doubtful; see the notes after them.", "values": {"sites": {"La": {"Vzz_1e21_V_per_m2": 9.41, "asymmetry": 0.12, "isotope": "139La", "quadrupole_coupling_size_MHz": 46.9, "highest_NQR_line_MHz": 10.0}, "Rh": {"Vzz_1e21_V_per_m2": 13.0, "asymmetry": 0.28}, "Ga": {"Vzz_1e21_V_per_m2": 6.12, "asymmetry": 0.1, "Vzz_axis": "along b", "isotope": "69Ga", "quadrupole_coupling_size_MHz": 25.3, "highest_NQR_line_MHz": 12.7}}}, "structure": {"cell": {"a": 4.255, "b": 10.371, "c": 7.281}, "sites": [["La", "4c", 0, 0.0621, 0.25], ["Rh", "4c", 0, 0.7923, 0.25], ["Ga", "8f", 0, 0.3404, 0.0544]], "relaxed_in": "r²SCAN", "starting_structure": "a guess, made by putting other elements into another crystal's structure, and relaxing or resizing it with learned potentials"}, "ground_state": {"method": "r²SCAN", "program": "dft", "energy_above_hull_meV_per_atom": 56, "magnetic_order": "none"}, "notes_on_the_results": {"notes": ["Among the atoms of Ga, Vzz lies along 2 different directions.", "By Löwdin's projections, Ga's p orbital along the axis of Vzz holds 0.68 electrons, and the two across it 0.74 each on average. These counts move charge from anions to cations, so they compare only between sites with like neighbours, and to about 0.03 electron. In our tests an imbalance of under 0.2 electron followed the gradient poorly.", "At La and Rh, a coarser mesh of k-points may change the gradient by up to a quarter, or by 0.04 × 10²¹ V/m² where it is small."]}, "run_times": {"this_property": ["r²SCAN single point with electric field gradients, 2 runs (8 atoms): 18 s (2,520 k-points) and 23 s (1,344 k-points) on 16 vCPUs.", "r²SCAN single point (8 atoms, 540 k-points): 53 s on 4 vCPUs (Intel Xeon).", "Together these used 14 vCPU-minutes."]}}